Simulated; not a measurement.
{"formula": "Y3Co3Cu", "space_group": "Cmcm", "property": "altermagnetism and spin splitting", "method": {"name": "r²SCAN", "program": "dft", "known_error": "Its classing of a given order agreed with a second analysis for all 137 antiferromagnets in our tests, so it is as sure as the calculated order and structure."}, "notes": ["The remaining notes are on the crystal's structure and ground state.", "r²SCAN puts the magnetic metals Cr, Fe and Co too low in energy beside many of their compounds, so one that has been made can seem unstable, most of all where that element is among its competing phases.", "r²SCAN can give a metal moments that are too large, or that the real one lacks, and can choose the wrong order."], "structure": {"cell": {"a": 4.336, "b": 9.942, "c": 12.159}, "sites": [["Y", "4c", 0, 0.0158, 0.25], ["Y", "8f", 0, 0.2737, 0.6045], ["Co", "4c", 0, 0.3224, 0.25], ["Co", "8f", 0, 0.4352, 0.0852], ["Cu", "4a", 0, 0, 0]], "relaxed_in": "r²SCAN", "starting_structure": "a calculated one from the Alexandria database"}, "values": {"is_altermagnet": false, "largest_spin_moment_within_a_sphere_μB": 1.47, "best_other_order_less_best_altermagnet_meV_per_magnetic_atom": -104}, "ground_state": {"method": "r²SCAN", "program": "dft", "energy_above_hull_meV_per_atom": 43, "magnetic_order": "antiferromagnetic"}, "notes_on_the_results": {"notes": ["In the calculated order, spins are parallel out to 4.34 Å, and opposed in all of the Co2–Co2 pairs at 4.75 Å and in all of the Co1–Co2 pairs at 4.85 Å. An element's sites are numbered as they come in the structure. The real crystal's pattern can be another.", "It isn't an altermagnet, since a translation takes one spin's atoms to the other's, which makes the two spins' bands the same at every k-point. Of the orders that were searched, the best altermagnet lies 104 meV per Co higher. That compares the best order of each sort on the structure and k-points of the search's rougher runs, and so leaves out what each gains by relaxing."]}}